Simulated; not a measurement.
{"material": "amorphous La₀.₆Al₀.₄O₁.₅ on GaAs", "family": "amorphous insulators on silicon, germanium and other cubic channels", "design": {"channel": "GaAs", "host": "La", "guest": "Al", "share": 0.4, "nitrogen": 0}, "what": "one periodic stack of amorphous La₀.₆Al₀.₄O₁.₅ and GaAs(001), with two interfaces", "formula": "Al20Ga48La30As40O87", "method": "A stack is periodic, with two abrupt interfaces on GaAs(001), and has no native oxide, interlayer, hydrogen or fixed charge. Both of the channel's faces end in Ga. The insulator has just enough extra anions to take the electrons of the faces' cut bonds. The insulator was melted and quenched between the faces by the learned potential PET-MAD, with every mass set to 25 u, under restraints that keep the channel whole, its back bonds free of anions, the anions apart and the film unpolarised. Then r²SCAN relaxed it for up to about eight steps at one k-point, with the channel's inner planes held, and lined up the two sides by the potentials at their atoms. The insulator's edges are medians over 6 cells of the glass alone, which PET-MAD quenched and r²SCAN relaxed. They are from PBE0 with 1/ε∞ of exact exchange, in one snapshot of PET-MAD's zero-point and 300 K vibrations. The channel's edges are HSE06's at r²SCAN's lattice, with the valence edge raised as spin–orbit coupling raises r²SCAN's. The code is our DFT code, but for the channel's lattice and spin–orbit shift and the glass's ε∞, which are VASP's.", "check_against_measurements": {"summary": "This method failed its check, against internal photoemission from one group on 12 channels and photoemission from seven groups on silicon. Between channels, a change in the insulator's conduction edge over the channel's valence edge was 0.68 eV off (root mean square), where 0.5 was allowed and predicting no change gives 0.70. A change of insulator was 0.69 eV off for electrons, against 0.64, and 0.87 for holes, against 0.92. Without silica, both were about twice as far off as predicting no change. Against internal photoemission, the conduction edges of insulators other than silica lay 0.5 eV too low on silicon, on average, and 0.5 eV too high on germanium. Barriers for holes were 0.7 eV too high on average, and Al₂O₃'s and HfO₂'s on silicon 0.9 to 2.3 eV too high. Nine of the alloy channels weren't compared, SiGe among them. The channel's gap, which the barrier for electrons subtracts, is unchecked, as are the density, the permittivity and the bonds.", "properties": {}}, "caveats": ["The potential feels no long-range field, and it sets where the ions near the interface end up, and so the interface's dipole. Melting eight pairs again in r²SCAN moved their mean barriers by up to 0.7 eV, and the standard errors leave that out.", "A stack has a gap if r²SCAN gives it over 0.3 eV at its one k-point. The others are averaged in, and the mean is unsound if they are the majority.", "By our own rule, a cell is partly crystallised if its cations' strongest Bragg peak is over half a perfect crystal's. Glassy ones have 0.15 to 0.4 of it, and some lie between.", "The hybrid's gaps of these glasses can miss those of real films by about 2 eV either way. Silica's is 9.9 eV against a measured 8.9 (Afanas'ev and Stesmans, 2000)."], "against_photoemission": "This very pair wasn't compared. In the check's AlLaO₃ on GaAs, the insulator's conduction edge over the channel's valence edge is 0.48 eV above one group's measured value, and the barrier for holes is 0.13 eV below what follows from that group's gap of the insulator. This design may miss by another amount.", "this_stack": {"electron_barrier_ev": 2.152, "hole_barrier_ev": 2.584, "r2scan_gap_at_one_k_point_ev": 1.678}, "mean_of_all_stacks": {"electron_barrier_ev": 2.016, "hole_barrier_ev": 2.72, "percent_with_a_gap": 100.0}, "partly_crystallised": false, "strongest_bragg_peak_of_the_cations": 0.182, "mean_atom_of_the_channel_faces": {"bonds_to_insulator_anions": 2.0, "bonds_to_insulator_cations": 0.062, "bonds_along_the_face": 0.0, "share_with_under_four_bonds": 0.0}, "largest_force_left_ev_angstrom": 0.208, "quench_ps": 13.8, "structure_from_learned_potential": {"lattice_angstrom": [[11.336, 0.0, 0.0], [0.0, 11.336, 0.0], [0.0, 0.0, 32.19]], "sites_fractional": [["Ga", 0.0296, 0.0232, 0.4445], ["Ga", 0.2475, 0.2326, 0.4283], ["Ga", 0.0373, 0.4972, 0.4407], ["Ga", 0.2156, 0.7324, 0.4376], ["Ga", 0.5245, 0.0179, 0.4445], ["Ga", 0.7118, 0.2555, 0.4437], ["Ga", 0.4363, 0.4437, 0.4412], ["Ga", 0.7422, 0.7418, 0.4508], ["As", 0.1246, 0.3677, 0.39], ["As", 0.3858, 0.1101, 0.3938], ["As", 0.1173, 0.8792, 0.3958], ["As", 0.3675, 0.6191, 0.3992], ["As", 0.6063, 0.3792, 0.3969], ["As", 0.8703, 0.1312, 0.4039], ["As", 0.6242, 0.8661, 0.4014], ["As", 0.8784, 0.621, 0.4038], ["Ga", 0.991, 0.2441, 0.3521], ["Ga", 0.2499, 0.9954, 0.3512], ["Ga", 0.9924, 0.7458, 0.3536], ["Ga", 0.2504, 0.5004, 0.3507], ["Ga", 0.4981, 0.2468, 0.3507], ["Ga", 0.7506, 0.9963, 0.3561], ["Ga", 0.4986, 0.7471, 0.3545], ["Ga", 0.7508, 0.5045, 0.3549], ["As", 0.125, 0.125, 0.3082], ["As", 0.375, 0.375, 0.3082], ["As", 0.125, 0.625, 0.3082], ["As", 0.375, 0.875, 0.3082], ["As", 0.625, 0.125, 0.3082], ["As", 0.875, 0.375, 0.3082], ["As", 0.625, 0.625, 0.3082], ["As", 0.875, 0.875, 0.3082], ["Ga", 0.0, 0.0, 0.2641], ["Ga", 0.25, 0.25, 0.2641], ["Ga", 0.0, 0.5, 0.2641], ["Ga", 0.25, 0.75, 0.2641], ["Ga", 0.5, 0.0, 0.2641], ["Ga", 0.75, 0.25, 0.2641], ["Ga", 0.5, 0.5, 0.2641], ["Ga", 0.75, 0.75, 0.2641], ["As", 0.125, 0.375, 0.2201], ["As", 0.375, 0.125, 0.2201], ["As", 0.125, 0.875, 0.2201], ["As", 0.375, 0.625, 0.2201], ["As", 0.625, 0.375, 0.2201], ["As", 0.875, 0.125, 0.2201], ["As", 0.625, 0.875, 0.2201], ["As", 0.875, 0.625, 0.2201], ["Ga", 0.0, 0.25, 0.1761], ["Ga", 0.25, 0.0, 0.1761], ["Ga", 0.0, 0.75, 0.1761], ["Ga", 0.25, 0.5, 0.1761], ["Ga", 0.5, 0.25, 0.1761], ["Ga", 0.75, 0.0, 0.1761], ["Ga", 0.5, 0.75, 0.1761], ["Ga", 0.75, 0.5, 0.1761], ["As", 0.125, 0.125, 0.1321], ["As", 0.375, 0.375, 0.1321], ["As", 0.125, 0.625, 0.1321], ["As", 0.375, 0.875, 0.1321], ["As", 0.625, 0.125, 0.1321], ["As", 0.875, 0.375, 0.1321], ["As", 0.625, 0.625, 0.1321], ["As", 0.875, 0.875, 0.1321], ["Ga", 0.9994, 0.003, 0.0872], ["Ga", 0.2472, 0.251, 0.0855], ["Ga", 0.0012, 0.5002, 0.0871], ["Ga", 0.2522, 0.7519, 0.0893], ["Ga", 0.4987, 0.005, 0.0886], ["Ga", 0.7548, 0.2479, 0.0889], ["Ga", 0.4987, 0.5015, 0.0902], ["Ga", 0.754, 0.7489, 0.0874], ["As", 0.1138, 0.3737, 0.0382], ["As", 0.3859, 0.1355, 0.041], ["As", 0.1395, 0.8899, 0.0458], ["As", 0.3847, 0.6324, 0.0471], ["As", 0.6299, 0.3794, 0.049], ["As", 0.8818, 0.134, 0.0401], ["As", 0.636, 0.888, 0.046], ["As", 0.8919, 0.6366, 0.0397], ["Ga", 0.9579, 0.2848, 0.9879], ["Ga", 0.2826, 0.9938, 0.9978], ["Ga", 0.0615, 0.7419, 0.0002], ["Ga", 0.2455, 0.5146, 0.0065], ["Ga", 0.5462, 0.2346, 0.0011], ["Ga", 0.7415, 0.023, 0.9985], ["Ga", 0.4929, 0.7877, 0.0056], ["Ga", 0.7627, 0.4953, 0.0065], ["Al", 0.2788, 0.1413, 0.9055], ["La", 0.9535, 0.5982, 0.7047], ["O", 0.8086, 0.9604, 0.9522], ["O", 0.6238, 0.1319, 0.468], ["O", 0.157, 0.9861, 0.584], ["La", 0.63, 0.1346, 0.7821], ["La", 0.0751, 0.3276, 0.866], ["Al", 0.9447, 0.3014, 0.5997], ["O", 0.9402, 0.4494, 0.5879], ["Al", 0.0467, 0.7747, 0.9006], ["Al", 0.8679, 0.5975, 0.8564], ["O", 0.402, 0.5542, 0.7517], ["La", 0.1973, 0.8018, 0.6198], ["Al", 0.5831, 0.5742, 0.5186], ["O", 0.82, 0.4455, 0.7184], ["O", 0.7719, 0.9539, 0.7858], ["O", 0.5109, 0.2974, 0.7029], ["O", 0.9243, 0.7079, 0.5416], ["O", 0.478, 0.4978, 0.8924], ["La", 0.0157, 0.034, 0.9356], ["O", 0.7833, 0.7369, 0.6951], ["O", 0.4837, 0.2784, 0.6144], ["La", 0.3471, 0.9628, 0.8236], ["La", 0.1433, 0.2772, 0.5223], ["Al", 0.3979, 0.8312, 0.6949], ["O", 0.266, 0.787, 0.4886], ["O", 0.4771, 0.4826, 0.4953], ["O", 0.5494, 0.328, 0.9512], ["Al", 0.695, 0.3895, 0.9381], ["O", 0.7484, 0.314, 0.4959], ["La", 0.386, 0.4191, 0.827], ["La", 0.3418, 0.0783, 0.6116], ["O", 0.0021, 0.911, 0.8787], ["La", 0.5499, 0.882, 0.5475], ["La", 0.6678, 0.1752, 0.6445], ["O", 0.0049, 0.4098, 0.4876], ["O", 0.0367, 0.8252, 0.9527], ["O", 0.569, 0.4988, 0.8144], ["O", 0.0932, 0.2742, 0.6186], ["Al", 0.4209, 0.3917, 0.9285], ["O", 0.7007, 0.5377, 0.9552], ["La", 0.9759, 0.0418, 0.6127], ["O", 0.6933, 0.3754, 0.8835], ["O", 0.1847, 0.5419, 0.7222], ["O", 0.6712, 0.8689, 0.8857], ["O", 0.1512, 0.1317, 0.463], ["Al", 0.417, 0.3227, 0.6606], ["Al", 0.6348, 0.7114, 0.705], ["O", 0.8923, 0.4446, 0.8517], ["O", 0.7148, 0.6251, 0.8701], ["La", 0.8511, 0.4908, 0.524], ["O", 0.2197, 0.5574, 0.8224], ["Al", 0.6178, 0.5062, 0.8652], ["O", 0.9904, 0.79, 0.7389], ["La", 0.676, 0.8022, 0.8189], ["O", 0.3624, 0.8613, 0.9803], ["Al", 0.3266, 0.5651, 0.7028], ["O", 0.5548, 0.8427, 0.6886], ["O", 0.8573, 0.9297, 0.5649], ["La", 0.8639, 0.748, 0.6105], ["O", 0.1897, 0.3572, 0.7932], ["O", 0.3867, 0.7339, 0.8245], ["O", 0.3308, 0.1685, 0.5454], ["O", 0.3553, 0.4649, 0.6611], ["O", 0.7768, 0.861, 0.4881], ["La", 0.8441, 0.9402, 0.7165], ["O", 0.0483, 0.6363, 0.6398], ["O", 0.7576, 0.974, 0.6506], ["O", 0.004, 0.2468, 0.9356], ["O", 0.8786, 0.7145, 0.8187], ["Al", 0.0061, 0.723, 0.7876], ["O", 0.4554, 0.9678, 0.4923], ["O", 0.8106, 0.3539, 0.9753], ["O", 0.4496, 0.2565, 0.7929], ["Al", 0.2328, 0.7052, 0.8343], ["O", 0.9957, 0.8625, 0.6445], ["La", 0.2524, 0.9724, 0.5147], ["O", 0.3263, 0.336, 0.4637], ["La", 0.7986, 0.1125, 0.5188], ["O", 0.9419, 0.6619, 0.8986], ["Al", 0.1547, 0.5023, 0.7748], ["O", 0.0166, 0.5699, 0.7762], ["La", 0.6219, 0.4474, 0.7421], ["La", 0.9337, 0.0304, 0.8241], ["Al", 0.7964, 0.3083, 0.8407], ["Al", 0.4341, 0.6973, 0.7721], ["O", 0.6231, 0.1135, 0.9745], ["Al", 0.9039, 0.8495, 0.5195], ["La", 0.2943, 0.2396, 0.7456], ["O", 0.217, 0.4357, 0.5511], ["O", 0.9524, 0.2108, 0.5544], ["La", 0.6075, 0.0529, 0.8963], ["O", 0.1487, 0.1365, 0.8745], ["O", 0.0898, 0.0774, 0.6751], ["O", 0.4959, 0.6841, 0.5412], ["O", 0.5875, 0.5818, 0.6816], ["O", 0.6277, 0.4882, 0.5617], ["O", 0.1364, 0.7938, 0.8056], ["O", 0.364, 0.8189, 0.7477], ["La", 0.7459, 0.7478, 0.9348], ["O", 0.5878, 0.7061, 0.7583], ["O", 0.0923, 0.3045, 0.7113], ["La", 0.9062, 0.2694, 0.741], ["O", 0.9402, 0.2355, 0.8267], ["O", 0.7497, 0.1398, 0.7208], ["O", 0.3677, 0.8944, 0.5728], ["O", 0.0076, 0.951, 0.496], ["O", 0.2652, 0.0571, 0.7685], ["O", 0.734, 0.1543, 0.8512], ["La", 0.3499, 0.6852, 0.9355], ["La", 0.5005, 0.6039, 0.6152], ["O", 0.197, 0.7368, 0.8866], ["O", 0.3008, 0.9275, 0.6704], ["La", 0.1598, 0.4848, 0.6167], ["O", 0.6986, 0.6203, 0.4872], ["O", 0.5442, 0.7327, 0.955], ["O", 0.9904, 0.0488, 0.7572], ["O", 0.3266, 0.2945, 0.9014], ["O", 0.3964, 0.0556, 0.887], ["O", 0.1412, 0.6045, 0.4625], ["O", 0.6366, 0.7762, 0.6104], ["O", 0.292, 0.2269, 0.668], ["O", 0.6593, 0.155, 0.5645], ["O", 0.8583, 0.2269, 0.6355], ["La", 0.1476, 0.9386, 0.7271], ["Al", 0.1326, 0.2229, 0.6683], ["O", 0.5352, 0.0117, 0.6235], ["La", 0.2965, 0.6016, 0.5188], ["O", 0.2873, 0.6352, 0.5907], ["La", 0.5197, 0.2821, 0.5392], ["O", 0.1739, 0.6406, 0.9796], ["O", 0.5407, 0.9784, 0.8203], ["O", 0.3396, 0.4827, 0.9608], ["Al", 0.624, 0.9003, 0.6428], ["O", 0.7355, 0.3163, 0.7894], ["O", 0.223, 0.0743, 0.9527], ["O", 0.352, 0.6955, 0.6736]]}, "structure_after_r2scan": {"lattice_angstrom": [[11.336, 0.0, 0.0], [0.0, 11.336, 0.0], [0.0, 0.0, 32.19]], "sites_fractional": [["Ga", 0.0265, 0.024, 0.443], ["Ga", 0.2454, 0.2318, 0.4291], ["Ga", 0.0329, 0.5066, 0.4398], ["Ga", 0.2208, 0.7387, 0.4362], ["Ga", 0.5118, 0.0285, 0.4416], ["Ga", 0.7158, 0.2599, 0.442], ["Ga", 0.4448, 0.4425, 0.442], ["Ga", 0.736, 0.7517, 0.4497], ["As", 0.1238, 0.3711, 0.3913], ["As", 0.3796, 0.1151, 0.3903], ["As", 0.1176, 0.8815, 0.3946], ["As", 0.3697, 0.6177, 0.3994], ["As", 0.6097, 0.383, 0.3956], ["As", 0.8699, 0.1319, 0.4029], ["As", 0.6174, 0.8717, 0.4011], ["As", 0.8764, 0.6292, 0.4033], ["Ga", 0.9928, 0.2451, 0.3526], ["Ga", 0.2479, 0.9947, 0.35], ["Ga", 0.9935, 0.7471, 0.3533], ["Ga", 0.2509, 0.5003, 0.3513], ["Ga", 0.5002, 0.25, 0.3503], ["Ga", 0.7496, 0.9972, 0.3563], ["Ga", 0.4979, 0.7457, 0.3547], ["Ga", 0.7524, 0.5076, 0.355], ["As", 0.125, 0.125, 0.3082], ["As", 0.375, 0.375, 0.3082], ["As", 0.125, 0.625, 0.3082], ["As", 0.375, 0.875, 0.3082], ["As", 0.625, 0.125, 0.3082], ["As", 0.875, 0.375, 0.3082], ["As", 0.625, 0.625, 0.3082], ["As", 0.875, 0.875, 0.3082], ["Ga", 0.0, 0.0, 0.2641], ["Ga", 0.25, 0.25, 0.2641], ["Ga", 0.0, 0.5, 0.2641], ["Ga", 0.25, 0.75, 0.2641], ["Ga", 0.5, 0.0, 0.2641], ["Ga", 0.75, 0.25, 0.2641], ["Ga", 0.5, 0.5, 0.2641], ["Ga", 0.75, 0.75, 0.2641], ["As", 0.125, 0.375, 0.2201], ["As", 0.375, 0.125, 0.2201], ["As", 0.125, 0.875, 0.2201], ["As", 0.375, 0.625, 0.2201], ["As", 0.625, 0.375, 0.2201], ["As", 0.875, 0.125, 0.2201], ["As", 0.625, 0.875, 0.2201], ["As", 0.875, 0.625, 0.2201], ["Ga", 0.0, 0.25, 0.1761], ["Ga", 0.25, 0.0, 0.1761], ["Ga", 0.0, 0.75, 0.1761], ["Ga", 0.25, 0.5, 0.1761], ["Ga", 0.5, 0.25, 0.1761], ["Ga", 0.75, 0.0, 0.1761], ["Ga", 0.5, 0.75, 0.1761], ["Ga", 0.75, 0.5, 0.1761], ["As", 0.125, 0.125, 0.1321], ["As", 0.375, 0.375, 0.1321], ["As", 0.125, 0.625, 0.1321], ["As", 0.375, 0.875, 0.1321], ["As", 0.625, 0.125, 0.1321], ["As", 0.875, 0.375, 0.1321], ["As", 0.625, 0.625, 0.1321], ["As", 0.875, 0.875, 0.1321], ["Ga", 0.0002, 0.0009, 0.0873], ["Ga", 0.2474, 0.2487, 0.0852], ["Ga", 0.0011, 0.4984, 0.0866], ["Ga", 0.2523, 0.7505, 0.0888], ["Ga", 0.4986, 0.0034, 0.0883], ["Ga", 0.7535, 0.2478, 0.0891], ["Ga", 0.4996, 0.4996, 0.0897], ["Ga", 0.7545, 0.7467, 0.087], ["As", 0.1081, 0.3646, 0.0387], ["As", 0.3827, 0.1286, 0.04], ["As", 0.1348, 0.8834, 0.0448], ["As", 0.3804, 0.6257, 0.0465], ["As", 0.625, 0.3719, 0.0478], ["As", 0.8749, 0.1267, 0.0414], ["As", 0.6292, 0.8796, 0.0458], ["As", 0.8881, 0.6312, 0.0385], ["Ga", 0.9472, 0.273, 0.9896], ["Ga", 0.2778, 0.9842, 0.997], ["Ga", 0.0587, 0.7325, 0.9986], ["Ga", 0.2407, 0.5035, 0.0071], ["Ga", 0.5439, 0.223, 0.9996], ["Ga", 0.7383, 0.0111, 0.9988], ["Ga", 0.4863, 0.7794, 0.0042], ["Ga", 0.7581, 0.4869, 0.0054], ["Al", 0.2702, 0.1277, 0.9038], ["La", 0.9474, 0.5745, 0.7009], ["O", 0.8147, 0.9389, 0.9564], ["O", 0.6173, 0.1397, 0.4619], ["O", 0.1431, 0.9792, 0.5872], ["La", 0.6334, 0.1202, 0.7846], ["La", 0.0597, 0.3171, 0.8745], ["Al", 0.9301, 0.3008, 0.5969], ["O", 0.9391, 0.447, 0.5836], ["Al", 0.0432, 0.7592, 0.8983], ["Al", 0.8575, 0.5839, 0.8578], ["O", 0.3976, 0.5491, 0.7456], ["La", 0.1872, 0.803, 0.6229], ["Al", 0.5796, 0.582, 0.5171], ["O", 0.7982, 0.4371, 0.7178], ["O", 0.7674, 0.941, 0.7867], ["O", 0.5001, 0.2971, 0.6947], ["O", 0.9096, 0.7095, 0.5407], ["O", 0.4637, 0.4867, 0.8916], ["La", 0.013, 0.0171, 0.9352], ["O", 0.7771, 0.7251, 0.6878], ["O", 0.466, 0.2714, 0.6083], ["La", 0.3402, 0.9344, 0.8209], ["La", 0.1165, 0.2805, 0.5228], ["Al", 0.3961, 0.8363, 0.6961], ["O", 0.2728, 0.7936, 0.4864], ["O", 0.4805, 0.4763, 0.4968], ["O", 0.5408, 0.317, 0.9501], ["Al", 0.6858, 0.3805, 0.9372], ["O", 0.7513, 0.3099, 0.4945], ["La", 0.373, 0.3881, 0.8245], ["La", 0.3286, 0.0825, 0.6145], ["O", 0.002, 0.8968, 0.8767], ["La", 0.54, 0.891, 0.5416], ["La", 0.6495, 0.1814, 0.6501], ["O", 0.9972, 0.4201, 0.4857], ["O", 0.0478, 0.8134, 0.95], ["O", 0.5491, 0.4832, 0.8134], ["O", 0.0793, 0.2696, 0.6133], ["Al", 0.4107, 0.3793, 0.9273], ["O", 0.6926, 0.5285, 0.9547], ["La", 0.9675, 0.049, 0.6175], ["O", 0.6807, 0.3657, 0.8824], ["O", 0.1827, 0.5516, 0.714], ["O", 0.6737, 0.8615, 0.8859], ["O", 0.1456, 0.1326, 0.4623], ["Al", 0.4057, 0.3344, 0.653], ["Al", 0.631, 0.7004, 0.7027], ["O", 0.8852, 0.4319, 0.8556], ["O", 0.7027, 0.6114, 0.8686], ["La", 0.8407, 0.504, 0.5238], ["O", 0.2144, 0.5276, 0.8175], ["Al", 0.6015, 0.4947, 0.8638], ["O", 0.9761, 0.774, 0.7389], ["La", 0.6735, 0.7889, 0.8193], ["O", 0.3571, 0.853, 0.9789], ["Al", 0.3271, 0.5705, 0.6965], ["O", 0.5546, 0.8363, 0.6891], ["O", 0.8631, 0.9338, 0.5656], ["La", 0.8521, 0.7618, 0.6126], ["O", 0.2142, 0.3428, 0.7725], ["O", 0.3815, 0.71, 0.8228], ["O", 0.2958, 0.1648, 0.5445], ["O", 0.355, 0.4797, 0.652], ["O", 0.7676, 0.8689, 0.489], ["La", 0.83, 0.9244, 0.7164], ["O", 0.0292, 0.6473, 0.6348], ["O", 0.7524, 0.9691, 0.6487], ["O", 0.9961, 0.2335, 0.9379], ["O", 0.8754, 0.689, 0.8173], ["Al", 0.0009, 0.6975, 0.7852], ["O", 0.436, 0.0092, 0.4913], ["O", 0.8042, 0.3455, 0.9739], ["O", 0.4581, 0.2415, 0.785], ["Al", 0.2285, 0.6748, 0.8316], ["O", 0.9937, 0.8802, 0.6557], ["La", 0.2329, 0.9727, 0.5169], ["O", 0.3436, 0.3229, 0.4625], ["La", 0.7837, 0.1068, 0.5178], ["O", 0.9298, 0.6538, 0.8994], ["Al", 0.1618, 0.4886, 0.7646], ["O", 0.0175, 0.5454, 0.7706], ["La", 0.6074, 0.4358, 0.7417], ["La", 0.9326, 0.0236, 0.8242], ["Al", 0.7911, 0.2984, 0.8417], ["Al", 0.4358, 0.6821, 0.7707], ["O", 0.6241, 0.1037, 0.9728], ["Al", 0.8977, 0.852, 0.5198], ["La", 0.315, 0.202, 0.7372], ["O", 0.21, 0.4349, 0.5485], ["O", 0.936, 0.2054, 0.5528], ["La", 0.5943, 0.0394, 0.8951], ["O", 0.1352, 0.1258, 0.8756], ["O", 0.0876, 0.1078, 0.6815], ["O", 0.4823, 0.6882, 0.5365], ["O", 0.5769, 0.5767, 0.6778], ["O", 0.6487, 0.5308, 0.5623], ["O", 0.1332, 0.7643, 0.8031], ["O", 0.3741, 0.8122, 0.749], ["La", 0.74, 0.7369, 0.9352], ["O", 0.5918, 0.6878, 0.757], ["O", 0.0377, 0.3571, 0.6949], ["La", 0.8961, 0.2671, 0.7392], ["O", 0.9367, 0.2281, 0.8292], ["O", 0.7358, 0.1376, 0.7197], ["O", 0.3668, 0.9131, 0.5732], ["O", 0.0024, 0.947, 0.4934], ["O", 0.2523, 0.0362, 0.7699], ["O", 0.73, 0.1439, 0.8527], ["La", 0.3425, 0.6688, 0.9345], ["La", 0.5003, 0.6143, 0.6114], ["O", 0.1897, 0.7081, 0.8838], ["O", 0.2948, 0.9373, 0.675], ["La", 0.1457, 0.4907, 0.6127], ["O", 0.6864, 0.6255, 0.4812], ["O", 0.5361, 0.7239, 0.9535], ["O", 0.9739, 0.0414, 0.7558], ["O", 0.3182, 0.2811, 0.8993], ["O", 0.3851, 0.0418, 0.8841], ["O", 0.1404, 0.6127, 0.4595], ["O", 0.6194, 0.7944, 0.6064], ["O", 0.272, 0.2577, 0.6651], ["O", 0.6152, 0.1016, 0.553], ["O", 0.8368, 0.2296, 0.6309], ["La", 0.1259, 0.9338, 0.7249], ["Al", 0.1141, 0.2517, 0.6664], ["O", 0.5174, 0.0272, 0.6387], ["La", 0.2912, 0.601, 0.5169], ["O", 0.2649, 0.6467, 0.5864], ["La", 0.4768, 0.2363, 0.5265], ["O", 0.1669, 0.6258, 0.9794], ["O", 0.5362, 0.9614, 0.8204], ["O", 0.329, 0.4668, 0.9605], ["Al", 0.6113, 0.9075, 0.6434], ["O", 0.7337, 0.3067, 0.7902], ["O", 0.2188, 0.0651, 0.952], ["O", 0.3486, 0.7071, 0.6704]]}, "definitions": "The barrier for holes is the channel's valence edge less the insulator's, and that for electrons is the insulator's conduction edge less the channel's. By our own rule, the glass's valence edge passes over one filled level for every 20 anions, which in oxides usually puts it 0.2 to 0.7 eV under the highest, and with nitrogen can put it further. Its conduction edge passes over up to as many empty levels that are spread over fewer than ten atoms.", "run_times": ["r²SCAN and HSE06 on the channel's crystal in our DFT code (8 atoms): 46 s on 16 vCPUs (Intel Xeon).", "melt, quench and vibrations of the glass with PET-MAD, 6 runs (100 atoms): 806 to 864 s each on 4 vCPUs (Intel Xeon).", "r²SCAN relaxation of the glass in our DFT code, 6 runs (100 atoms): 93 to 363 s each on 16 vCPUs (AMD EPYC, Intel Xeon).", "levels of the glass in our DFT code, once with HSE06 and twice with dielectric-dependent PBE0, 6 runs (100 atoms): 216 to 385 s each on 16 vCPUs (AMD EPYC).", "melt and quench of the insulator on the channel with PET-MAD, 10 runs (225 atoms): 512 to 1,559 s each on 16 vCPUs (AMD EPYC, Intel Xeon).", "r²SCAN relaxation of the stack in our DFT code, 10 runs (225 atoms): 307 to 963 s each on 16 vCPUs (AMD EPYC, Intel Xeon)."]}